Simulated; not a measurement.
{"formula": "Hf2CrAl", "space_group": "P4/mmm", "property": "magnetic ordering temperature, exchange couplings and magnons", "method": {"name": "r²SCAN linear response, with a classical Monte Carlo", "program": "The DFT code and UppASD 6.0.2"}, "notes": ["The spins are turned slightly, with all the electrons free to relax, and the energy is mapped on E = −Σ J e·e over pairs of unit vectors, so a positive J favours parallel spins.", "The Curie–Weiss temperature is much rougher than an ordering temperature, and can have the wrong sign where couplings compete.", "A coupling's neighbours are the number of such pairs that an atom of its first site has, on average.", "The values leave out spin–orbit coupling.", "The remaining notes are on the crystal's structure and ground state.", "r²SCAN puts the magnetic metals Cr, Fe and Co too low in energy beside many of their compounds, so one that has been made can seem unstable, most of all where that element is among its competing phases.", "r²SCAN can give a metal moments that are too large, or that the real one lacks, and can choose the wrong order."], "caution": "Some of these results are doubtful; see the notes after them.", "values": {"curie_temperature_K": 275, "mean_field_temperature_K": 398, "curie_weiss_temperature_K": 398, "model_keeps_the_order": true, "magnon_bandwidth_meV": 447, "spin_wave_stiffness_meV_Å2": 770, "exchange_stiffness_pJ_per_m": 3.1, "mean_spins_with_what_they_induce_μB": {"Cr": 0.71}, "chief_couplings": [{"pair": "Cr–Cr", "distance_Å": 3.29, "neighbours": 4, "J_meV": 19.2}, {"pair": "Cr–Cr", "distance_Å": 4.66, "neighbours": 4, "J_meV": 3.4}, {"pair": "Cr–Cr", "distance_Å": 6.59, "neighbours": 4, "J_meV": 0.7}, {"pair": "Cr–Cr", "distance_Å": 8.0, "neighbours": 8, "J_meV": 0.4}, {"pair": "Cr–Cr", "distance_Å": 9.32, "neighbours": 4, "J_meV": 2.4}]}, "structure": {"cell": {"a": 3.295, "c": 6.505}, "sites": [["Hf", "2g", 0, 0, 0.2329], ["Cr", "1c", 0.5, 0.5, 0], ["Al", "1d", 0.5, 0.5, 0.5]], "relaxed_in": "r²SCAN", "starting_structure": "a calculated one from the Alexandria database"}, "ground_state": {"method": "r²SCAN", "program": "dft", "energy_above_hull_meV_per_atom": 121, "magnetic_order": "ferromagnetic", "kind_of_order_is_decided_in_this_method": false}, "notes_on_the_results": {"notes": ["In this calculation it is a metal. The moment on Hf (0.17 μB) counts as induced, and not as a spin. Induced moments are by Hirshfeld's partitioning.", "All of one atom's couplings add up to: Cr +103 meV. The model fades them out between 12 and 24 Å, and each sum is of the faded ones, though the chief couplings are given whole.", "In the model this order is stable against every small turn, so no spiral, canting or other order lies lower.", "Moments this small change their size as they turn, which the model leaves out, so the temperatures may be wrong by a factor of two or more.", "The magnons are from linear spin-wave theory without anisotropy. Their stiffness is the geometric mean of three principal values that run from 390 to 1100 meV Å². The higher magnons would be broadened by the electrons' spin flips. The model holds these small moments at a fixed size, so its magnons may be far off.", "The response is on a k-mesh of 1,800 points, with a smearing of 0.1 eV.", "A metal's distant couplings converge slowly. In our test on 142 metals of up to 16 atoms, by the force theorem, a k-mesh 1.5 times as fine, with the couplings faded out by 36 Å, changed the mean-field temperature by a median 1%. It changed those stiffnesses and magnon speeds that we would give as values by a median 3%, and one in ten by over 14%, and it reversed the order's stability against small turns in 9 of the metals.", "The remaining notes are on the crystal's structure and ground state.", "The magnetic order is undecided, since the lowest states are too close to rank with confidence."]}, "run_times": {"this_property": ["r²SCAN single point (4 atoms, 192 k-points, spin-polarised, light settings): 4 s on 4 vCPUs (AMD EPYC).", "r²SCAN single point with exchange couplings (4 atoms, 1,800 k-points, spin-polarised): 11 min on 8 vCPUs (Intel Xeon).", "UppASD, classical Heisenberg Monte Carlo temperature scan with the model's ground state and spin waves (1 spin and 415 couplings per cell, supercells of some thousands of spins): 6.5 min on 2 vCPUs (AMD EPYC).", "Together these used 1.7 vCPU-hours."]}}